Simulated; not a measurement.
{"formula": "Cs3PbCd2Cl9", "space_group": "P-3m1", "property": "effective masses", "method": {"name": "r²SCAN+rVV10 without spin–orbit coupling or phonons, as the bare bands' conductivity masses, averaged over each edge's carriers at 300 K", "program": "The DFT code and BoltzTraP2 26.3.1", "known_error": "Without spin–orbit coupling, masses in compounds of Tl, Pb, Bi, Po or At can be far off, and in our tests on two lead chalcogenides were about four times the measured ones or more."}, "notes": ["A carrier's mass is the harmonic mean over directions.", "The distance to the next band is the least at one k-point, among the states within 0.1 eV of the edge.", "Spin–orbit coupling on its heavy atoms can change the masses markedly.", "The remaining notes are on the crystal's structure and ground state.", "Without spin–orbit coupling, the gap in r²SCAN+rVV10 of a halide of Tl or Pb is typically about 10% too narrow.", "With spin–orbit coupling a gap in r²SCAN+rVV10 is usually too narrow, so it needn't be nearer the real one than the gap without."], "values": {"electron_mass_mₑ": 0.33, "electron_density_of_states_mass_mₑ": 0.33, "effective_density_of_conduction_states_at_300_K_per_cm3": 4.7e+18, "conduction_bottom_at": "A", "distance_to_the_next_conduction_band_eV": 1.7, "hole_mass_mₑ": 0.76, "hole_masses_by_direction_mₑ": {"in the ab plane": 0.72, "along c": 0.82}, "hole_density_of_states_mass_mₑ": 1.2, "effective_density_of_valence_states_at_300_K_per_cm3": 3.2e+19, "valence_top_at": "H", "distance_to_the_next_valence_band_eV": 1.17}, "structure": {"cell": {"a": 7.551, "c": 9.286}, "sites": [["Cs", "1a", 0, 0, 0], ["Cs", "2d", "1/3", "2/3", 0.33], ["Pb", "1b", 0, 0, 0.5], ["Cd", "2d", "1/3", "2/3", 0.844], ["Cl", "3e", 0.5, 0, 0], ["Cl", "6i", 0.1734, 0.8266, 0.6782]], "relaxed_in": "r²SCAN+rVV10", "starting_structure": "a calculated one from the Alexandria database"}, "ground_state": {"method": "r²SCAN+rVV10", "program": "dft", "energy_above_hull_meV_per_atom": 8, "magnetic_order": "none"}, "run_times": {"this_property": ["r²SCAN+rVV10 single point with band energies, 6 runs (15 atoms, 18 k-points): from 18 s (bands at 22 k-points) to 34 s (bands at 131 k-points) on 16 vCPUs, summing to 2.5 min.", "BoltzTraP2, band interpolation and Boltzmann transport (15 atoms, 2 bands, 376 irreducible k-points): 7 s on 4 vCPUs (AMD EPYC).", "Together these used 41 vCPU-minutes."]}}